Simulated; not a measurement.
{"formula": "BaGaF5", "space_group": "P2_12_12_1", "property": "point defect", "of": {"defect": "Mg on Ga's site"}, "method": {"name": "r²SCAN supercell at one k-point, searched from several starting structures in PBEsol, relaxed in VASP, given its energies by single points in our DFT code, corrected for its size, and set against HSE06's band edges", "program": "VASP 6.6.1 for the supercells' structures, with our DFT code for their energies, our DFT code for the band edges and the permittivity, and pydefect 0.10.1 for the correction", "known_error": "Twenty-four acceptors' levels were 0.26 eV from measured ones on average, and mostly too deep, and localised holes were up to 0.8 eV too deep; formation energies were 0.5 eV off for Schottky and Frenkel pairs, nearly all in halides, and a like calculation of neutral oxygen vacancies was 0.8 eV off. All those tests but the oxygen vacancies' had VASP's energies for the supercells, and not our DFT code's. The cells weren't relaxed again in our DFT code, which would usually change the energies only slightly. A capture's relaxation and emission peak are more sensitive to that."}, "notes": ["Charges from +1 to −1 were calculated, in a supercell of 112 atoms whose images lie 11.4 Å apart. There, at one mean-value k-point, away from Γ, VASP relaxed eleven defect structures with PBEsol, and then, with r²SCAN, the best at each charge that the defect held. A relaxation stops, often at its first step in the second functional, once it is predicted to gain under 4 meV more in the first or 8 meV in the second, and that gain is counted. One that runs out of steps may have up to 50 meV left. The size correction (after Kumagai and Oba) uses a static permittivity of 8.8 to 9.1 by axis.", "The remaining notes are on the crystal's structure and ground state.", "The gap of a halide in r²SCAN is typically 25 to 35% too narrow, by our tests."], "caution": "Some of these results are doubtful; see the notes after them.", "values": {"host_band_gap_eV": 8.54, "stable_charges": [0, -1], "further_charges_may_be_stable": true, "transition_levels": [{"charges": "0/-1", "above_valence_band_eV": 3.04, "below_conduction_band_eV": 5.5, "kind": "hole localised at the defect"}], "formation_energy_with_fermi_level_at_valence_band_top_eV": {"+1": null, "0": 0.43, "-1": 3.47}, "formation_energy_with_fermi_level_in_mid_gap_eV": -0.8, "growth_for_these_energies": {"favours_the_defect": "most", "chemical_potentials_from_elements_at_0_K_eV": {"Mg": -9.39, "Ga": -8.88}, "in_equilibrium_with": ["F₂ gas at 1000 K and 1 bar", "solid BaF₂ from the Materials Project", "solid Ba₂Mg₃F₁₀ from the Materials Project"]}, "unpaired_electrons": {"0": 1, "-1": 0}, "capture_of_a_carrier": {"charge_before": 0, "captures": "electron", "zero_phonon_line_eV": 5.5, "relaxation_energy_eV": 2.68, "mean_phonon_energy_meV": 50, "huang_rhys_factor": 53.9, "classical_barrier_to_nonradiative_capture_eV": 0.74, "emission_peak_if_radiative_eV": 2.82, "emission_width_at_300_K_eV": 0.99}}, "structure": {"cell": {"a": 4.93, "b": 5.679, "c": 13.933}, "sites": [["Ba", "4a", 0.2243, 0.1561, 0.1586], ["Ga", "4a", 0.1802, 0.1428, 0.4152], ["F", "4a", 0.0158, 0.8619, 0.002], ["F", "4a", 0.0356, 0.8945, 0.4846], ["F", "4a", 0.1189, 0.648, 0.1701], ["F", "4a", 0.1612, 0.0731, 0.8295], ["F", "4a", 0.1905, 0.6018, 0.8447]], "relaxed_in": "r²SCAN", "starting_structure": "a measured one from the Crystallography Open Database"}, "ground_state": {"method": "r²SCAN", "program": "our DFT code", "energy_above_hull_meV_per_atom": 0, "magnetic_order": "none"}, "notes_on_the_results": {"notes": ["Aligned by the mean electrostatic potential, HSE06's valence-band top lies 1.07 eV below r²SCAN's, and its conduction-band bottom 0.39 eV above r²SCAN's, whose gap is 7.08 eV with the supercell's settings. Unless it is said below, a deep level stays put while those edges move, so its depth changes by that edge's shift.", "The formation energies and levels are from single points in our DFT code with r²SCAN, at the same k-point, on the structures that VASP relaxed: the perfect cell's and the defect's at charges of +1, 0 and −1, and also as the trapped hole distorts it. The elements' energies are our DFT code's too, as the chemical potentials are. The structures, the spins, the orbitals that decide which states count and the relaxation that follows a capture are VASP's. So are r²SCAN's own gap and band edges above, and the energy by which the perfect crystal traps a carrier, which therefore compares only roughly with the energies here.", "At the level (0/−1) the hole is localised on a pair of F that were 2.72 Å apart. Its energy is taken from the orbital that it empties, in the distorted cell with that orbital filled, since r²SCAN would spread it out, and moves with the valence-band top from r²SCAN to HSE06. It isn't known whether the defect can turn positive, since no starting structure put a second hole into the first one's distortion.", "At a charge of −1, it has 6 F at 1.93 to 2.01 Å, where Ga had 6 F at 1.85 to 1.95 Å. At a charge of 0 the defect has the localised hole. It is shared by two F, which close from 2.72 to 2.01 Å and hold 57% and 40% of its orbital.", "At a charge of 0 the defect can capture an electron from the conduction-band bottom, which frees 5.50 eV. The atoms then move, by 5.7 amu^½ Å in mass-weighted distance, and give 2.68 eV to phonons, so the emission peaks at 2.82 eV. Of that relaxation, 0.52 eV is the correction for the cell's size, mostly for the ions' polarisation beyond it. The motion and its forces are only those within the cell. By the forces that set off that motion, the phonons' mean energy is 50 meV, and so the Huang–Rhys factor is 54. That makes the band 0.86 eV wide at half its height in the cold, and 0.99 eV at 300 K. The two states' parabolas cross 0.74 eV up, which is the classical barrier to capture without light. Any error in HSE06's gap passes into these energies. Stiff modes rule the phonons' mean energy, so the Huang–Rhys factor is a lower bound. The electron is taken from its band's edge, though by this method it first traps itself in this crystal, by 1.27 eV, which would lower the zero-phonon line by as much. In our tests in GaN, this method's emission peaks were 0.15 to 0.9 eV too low.", "By this method a hole also traps itself in the perfect crystal, by 1.90 eV, so no more than the rest of its depth binds it to the defect.", "F₂ is taken as no richer than at 1000 K and 1 bar, and all else is at 0 K. With the Fermi level less than 5.07 eV below the conduction-band bottom its energy is below zero, so it would form until it had pushed the Fermi level back.", "Only the nearest neighbours are listed, so longer bonds may be left out. HSE06 often makes so wide a gap too narrow, by a few tenths of an eV or, in the widest, by over 2 eV, so levels may lie further from one edge or both than is given, and one just inside the true gap may be missed. The edges' error also passes into the formation energies of charged states, and of those with a shallow or localised carrier.", "With two or more holes, this defect may have a lower structure than the search found, since the atoms around it can then bond or move in more ways than were tried. So the values that this is likeliest to change aren't given, and the others are for the structures that were found.", "The remaining notes are on the crystal's structure and ground state.", "Learned potentials relaxed some other structures of this formula and put them higher, and DFT didn't calculate them, so one may still be lower."]}, "run_times": {"this_property": ["Our DFT code, r²SCAN single point (28 atoms, 24 k-points): 24 s on 4 vCPUs (AMD EPYC).", "Our DFT code, HSE06 single point with band energies (28 atoms, 18 k-points, bands at 1 k-point): 2.1 min on 16 vCPUs (AMD EPYC).", "Our DFT code, r²SCAN single point with band energies (28 atoms, 64 k-points, bands at 4 k-points): 36 s on 4 vCPUs (AMD EPYC).", "Our DFT code, r²SCAN DFPT Γ-point phonons, permittivity and Born charges with their ground state (28 atoms, 24 k-points, further k-points of its own for the field's response): 1.9 min on 16 vCPUs (AMD EPYC).", "pydefect, finite-size charge corrections, 18 runs: 2 to 4 s each on 4 vCPUs, summing to 45 s.", "Our DFT code, r²SCAN single point, 5 runs (112 atoms, 1 k-point): from 73 s (charged cell) to 4.1 min (spin-polarised) on 4 vCPUs (Intel Xeon), summing to 12 min.", "Our DFT code, r²SCAN single point with band energies (28 atoms, 64 k-points, bands at 14 k-points): 1.8 min on 4 vCPUs (Intel Xeon).", "Its runs, timed or not, include those on the perfect crystal, and any on an element, but not those behind its hull of competing phases."]}}